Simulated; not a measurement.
{"formula": "Ca2CdIrO6", "space_group": "R-3", "property": "effective masses", "method": {"name": "r²SCAN without spin–orbit coupling or phonons, as the bare bands' conductivity masses, averaged over each edge's carriers at 300 K", "program": "The DFT code and BoltzTraP2 26.3.1", "known_error": "We have no test on magnets, whose masses depend strongly on the functional."}, "notes": ["A carrier's mass is the harmonic mean over directions.", "The distance to the next band is the least at one k-point, among the states within 0.1 eV of the edge.", "The masses are averaged over magnetic domains.", "Spin–orbit coupling on its heavy atoms can change the masses markedly.", "The moments are held in their order, which a real crystal may have lost at 300 K. Another order, even of nearly the same energy, can halve or double a heavy mass.", "The remaining notes are on the crystal's structure and ground state.", "With spin–orbit coupling a gap in r²SCAN is usually too narrow, so it needn't be nearer the real one than the gap without.", "The magnetic orders were compared without spin–orbit coupling, which is strong on Ir, and can change which is lowest.", "r²SCAN can choose the wrong magnetic order, or give one to a crystal that really has none."], "caution": "Some of these results are doubtful; see the notes after them.", "values": {"electron_mass_mₑ": 2.6, "electron_masses_by_direction_mₑ": {"in the ab plane": 2.9, "along c": 2.2}, "electron_density_of_states_mass_mₑ": 3.3, "effective_density_of_conduction_states_at_300_K_per_cm3": 1.5e+20, "distance_to_the_next_conduction_band_of_its_spin_eV": 0.13, "hole_mass_mₑ": 2.0, "hole_masses_by_direction_mₑ": {"in the ab plane": 2.1, "along c": 1.8}, "hole_density_of_states_mass_mₑ": 1.9, "effective_density_of_valence_states_at_300_K_per_cm3": 6.5e+19, "distance_to_the_next_valence_band_of_its_spin_eV": 0.16}, "structure": {"cell": {"a": 5.752, "c": 13.482}, "sites": [["Ca", "6c", 0, 0, 0.2683], ["Cd", "3a", 0, 0, 0], ["Ir", "3b", 0, 0, 0.5], ["O", "18f", 0.0413, 0.2908, 0.5832]], "relaxed_in": "r²SCAN", "starting_structure": "a calculated one, made by putting other elements into a structure from the Materials Project or the Crystallography Open Database and relaxing it with the learned potential PET-OMat"}, "ground_state": {"method": "r²SCAN", "program": "dft", "energy_above_hull_meV_per_atom": 31, "magnetic_order": "antiferromagnetic", "kind_of_order_is_decided_in_this_method": false}, "notes_on_the_results": {"notes": ["The gap of these bands, 0.75 eV, is well under HSE06's, 1.88, so their edges may be other states than the real ones, or have other shapes.", "The magnetic cell is twice as large as the crystal's primitive cell. That folds the bands, so the next band can be the same one, brought from another wavevector.", "The remaining notes are on the crystal's structure and ground state.", "The magnetic order is undecided, since the states that were compared may fill their orbitals differently.", "Without a U, the gap in r²SCAN of a compound with moments on an open d shell can be several times too narrow."]}, "run_times": {"this_property": ["r²SCAN single point with band energies, 5 runs (20 atoms, 150 k-points, spin-polarised): from 29 s (bands at 320 k-points) to 1.8 min (bands at 265 k-points) on 16 vCPUs, summing to 4.7 min.", "BoltzTraP2, band interpolation and Boltzmann transport (20 atoms, 12 bands, 615 irreducible k-points): 9 s on 4 vCPUs (Intel Xeon).", "Together these used 76 vCPU-minutes."]}}